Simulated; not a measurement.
{"formula": "NaAlTi3O8", "space_group": "Cm", "property": "band gap", "method": {"name": "HSE06, without phonons or spin–orbit coupling, but for the values that name the coupling", "program": "dft"}, "notes": ["HSE06's band edges were sought on its k-mesh, at points where the ground state's bands lie at or near their edges, and where its own levels pointed to a narrower gap. So a place that symmetry doesn't fix is usually taken from those bands, and is only rough.", "Coordinates of k are in the reciprocal axes of the conventional cell."], "structure": {"cell": {"a": 12.122, "b": 3.763, "c": 6.439, "beta": 108.09}, "sites": [["Na", "2a", 0, 0, 0], ["Al", "2a", 0.3135, 0, 0.7472], ["Ti", "2a", 0.4131, 0, 0.3331], ["Ti", "2a", 0.6197, 0, 0.7559], ["Ti", "2a", 0.7183, 0, 0.3516], ["O", "2a", 0.1581, 0, 0.7635], ["O", "2a", 0.2537, 0, 0.4129], ["O", "2a", 0.386, 0, 0.0453], ["O", "2a", 0.4606, 0, 0.6966], ["O", "2a", 0.5748, 0, 0.4218], ["O", "2a", 0.6445, 0, 0.0649], ["O", "2a", 0.7863, 0, 0.7093], ["O", "2a", 0.8791, 0, 0.3447]], "relaxed_in": "r²SCAN", "starting_structure": "a calculated one from the Materials Project"}, "values": {"band_gap_eV": 4.27, "gap_type": "indirect", "valence_top_at": "near k = (1, 0.42, −0.5)", "conduction_bottom_at": "Γ", "least_direct_gap_eV": 4.44, "least_direct_gap_at": "near k = (0.43, 0, −0.12)", "band_gap_with_spin_orbit_eV": 4.27}, "ground_state": {"method": "r²SCAN", "program": "dft", "energy_above_hull_meV_per_atom": 3, "band_gap_eV": 3.06, "magnetic_order": "none"}, "notes_on_the_results": {"notes": ["Spin–orbit coupling doesn't change the gap in r²SCAN on this structure, and so is taken not to change HSE06's."], "on_the_method": {"known_error": "In our tests on 35 oxides of early transition metals to which it gave over 4 eV, HSE06's gap was always wider than the measured one, mostly an edge of absorption, by 1.0 eV on average."}}, "run_times": {"this_property": ["HSE06 single point with band energies (13 atoms, 36 k-points, bands at 7 k-points): 18 s on 16 vCPUs (AMD EPYC).", "r²SCAN+SOC single point with band energies (13 atoms, 72 k-points, with a search for the band edges over many further k-points): 40 s on 16 vCPUs (Intel Xeon).", "Together these used 15 vCPU-minutes.", "Of these, the runs added for a study of the band edges with spin–orbit coupling (methods run: r²SCAN+SOC) used 11 vCPU-minutes.", "A calculation may also rest on runs that weren't added for it."]}}